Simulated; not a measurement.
{"formula": "Sc3RhPd2Ga3", "space_group": "P-62m", "property": "Bader charges", "method": {"name": "r²SCAN, with Bader's analysis of the density", "program": "our DFT code", "known_error": "In our tests on over 100 crystals, our DFT code's and VASP's mean charges of an element differed by 0.01 e in the median, and by about 0.3 e at most, in perchlorates, where our DFT code's match a calculation with all the electrons."}, "notes": ["A Bader charge is not an oxidation state: in a salt it's usually smaller, and in an alloy it also counts how the atoms share the space.", "Our own script averages the atoms' charges, and gives any maximum of the density on a bond between two like atoms of a non-metal or metalloid to those atoms.", "Electrons between the atoms, as in an electride, count as an atom's unless the density has a maximum there."], "values": {"mean_charges_e": {"Sc": 1.59, "Rh": -1.18, "Pd": -1.47, "Ga": -0.22}, "mean_basin_volumes_Å3": {"Sc": 10.9, "Rh": 20.6, "Pd": 23.2, "Ga": 17.6}}, "structure": {"cell": {"a": 7.314, "c": 3.286}, "sites": [["Sc", "3f", 0.3872, 0, 0], ["Rh", "1a", 0, 0, 0], ["Pd", "2d", "1/3", "2/3", 0.5], ["Ga", "3g", 0.724, 0, 0.5]], "relaxed_in": "r²SCAN", "starting_structure": "a calculated one from the Open Quantum Materials Database"}, "ground_state": {"method": "r²SCAN", "program": "our DFT code", "energy_above_hull_meV_per_atom": 10, "magnetic_order": "none"}, "run_times": {"this_property": ["Our DFT code, r²SCAN single point with Bader charges (9 atoms, 735 k-points): 35 s on 4 vCPUs (AMD EPYC)."]}}